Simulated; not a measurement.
{"formula": "MnCr2Te4", "space_group": "Fd-3m", "property": "relaxed structure and formation energy", "method": {"name": "r²SCAN+rVV10", "program": "dft"}, "notes": ["A learned potential took the relaxation's first steps, and DFT finished it. No distortion of lower symmetry was looked for, except any that an order of spins or orbitals brings, so the crystal may be unstable against one.", "The values with spin–orbit coupling rest on a further run, with no atom moved and the spins started along c. All the others leave it out.", "The hull is built from a list of measured and predicted phases of these elements, in the same method. Most of those were relaxed by a learned potential and then loosely by DFT, which in a few left the potential's cell as it was.", "In our tests the cohesive energies of 22 transition metals missed by 0.4 eV per atom on average, and a compound carries its elements' errors in proportion.", "r²SCAN+rVV10 can give a metal moments that are too large, or that the real one lacks, and can choose the wrong order."], "caution": "Some of these results are doubtful; see the notes after them.", "structure": {"origin_choice": 2, "cell": {"a": 11.465}, "sites": [["Mn", "8a", 0.125, 0.125, 0.125], ["Cr", "16d", 0.5, 0.5, 0.5], ["Te", "32e", 0.2602, 0.2602, 0.2602]], "relaxed_in": "r²SCAN+rVV10", "before_relaxation": {"source": "a guess, made by putting other elements into another crystal's structure, and relaxing or resizing it with learned potentials", "space_group": "Fd-3m", "origin_choice": 2, "cell": {"a": 11.502}, "sites": [["Mn", "8a", 0.125, 0.125, 0.125], ["Cr", "16d", 0.5, 0.5, 0.5], ["Te", "32e", 0.2599, 0.2599, 0.2599]]}}, "values": {"formation_energy_eV_per_atom": -0.494, "energy_above_hull_meV_per_atom": 0, "cohesive_energy_eV_per_atom": 3.49, "band_gap_eV": 0.0, "states_at_fermi_level_per_eV_per_atom": 0.07, "unenhanced_sommerfeld_coefficient_mJ_per_K2_per_mol_of_atoms": 0.17, "density_g_per_cm3": 5.9, "volume_Å3_per_atom": 26.91, "magnetic_order": "ferromagnetic", "kind_of_order_is_decided_in_this_method": true, "net_moment_μB_per_formula_unit": 11.0, "formation_energy_with_spin_orbit_eV_per_atom": -0.486, "band_gap_with_spin_orbit_eV": 0.0, "states_at_fermi_level_with_spin_orbit_per_eV_per_atom": 0.11, "dimensions_of_bonding": 3, "is_polar": false, "nearest_neighbours_Å": {"Mn–Te": 2.68, "Cr–Te": 2.75}, "neighbours": {"Mn": "4 Te at 2.68 Å [MnTe₄ tetrahedron]", "Cr": "6 Te at 2.75 Å [CrTe₆ octahedron, angles 85 to 95°]", "Te": "1 Mn at 2.68 Å and 3 Cr at 2.75 Å"}, "lowest_mixture_of_other_formulas": [{"formula": "Cr2Te3", "space_group": "P-31c", "share_of_atoms": 0.714, "formation_energy_eV_per_atom": -0.454, "structure_is_from": "the Materials Project"}, {"formula": "MnTe", "space_group": "P4/nmm", "share_of_atoms": 0.286, "formation_energy_eV_per_atom": -0.568, "structure_is_from": "our own calculations"}], "energy_above_that_mixture_meV_per_atom": -7}, "notes_on_the_results": {"notes": ["The states at the Fermi level are averaged over about 0.1 eV. Its bands overlap so little that this average may be what gives it most of them, so they and the Sommerfeld coefficient are only rough.", "Through its 4 Te, Mn shares corners with 12 Cr. Through its 6 Te, Cr shares edges with 6 Cr, and corners with 6 Mn.", "The formation energy is relative to antiferromagnetic δ-Mn (lower in r²SCAN+rVV10 than its usual form), antiferromagnetic bcc Cr and trigonal Te.", "The MnTe in the mixture lies 12 meV per atom below its usual form, which is in space group P6_3/mmc (COD 1537607).", "Another structure of this formula, one built by analogy in space group C2/m, lies 10 meV per atom above the crystal.", "The relaxed crystal is itself among the listed phases, one built by analogy with a form of MnCr₂S₄.", "The Mn ions lie on a symmetry axis and, by a rough count from the net moment, may have their d level partly filled, and no run started from a Jahn–Teller distortion that alternates from ion to ion. So r²SCAN+rVV10 could have missed a gap that needs such a distortion, or an order of the orbitals or charges.", "Any gap is under 0.05 eV, as the valence and conduction bands touch or nearly do.", "With spin–orbit coupling it has no gap, as the valence and conduction bands, of both spins together, overlap by at least 0.30 eV. Without it there is none, as they overlap by at least 0.02 eV. The two overlaps come from different k-points, so a change in them needn't all be the coupling's.", "Its bands, in r²SCAN+rVV10, touch or overlap only slightly, and that functional can close a real gap."], "on_the_method": {"known_error": "On compounds with a large volume per atom in our tests, it missed measured formation enthalpies by 0.06 eV per atom and volumes by 1.7% on average. Its competing phases and elements may have used any of our builds. Put on one zero, their energies agreed within 0.13 meV per atom in nine of ten, but about one magnetic run in fifty ended in another state."}}, "run_times": {"relaxation_and_ground_state": ["The learned potential PET-OMat, first guess at the structure, which DFT may not use (14 atoms): 9 s on 4 vCPUs (Intel Xeon).", "r²SCAN+rVV10 single point, 6 runs (14 atoms, spin-polarised): from 9 s (3×3×3 k-mesh) to 27 s (5×5×5 k-mesh) on 4 vCPUs (AMD EPYC), summing to 1.7 min.", "r²SCAN+rVV10 single point, 5 runs (spin-polarised): from 10 s (14 atoms, 5×5×5 k-mesh, light settings) to 26 s (28 atoms, 54 k-points, light settings) on 16 vCPUs, summing to 83 s.", "r²SCAN+rVV10 relaxation, 2 runs (14 atoms, spin-polarised, 5 steps): 11 s (5×5×5 k-mesh) and 17 s (4×4×4 k-mesh) on 16 vCPUs.", "r²SCAN+rVV10 single point with band energies, 4 runs (14 atoms, 6×6×6 k-mesh, spin-polarised): from 14 s (bands at 11 k-points) to 37 s (bands at 98 k-points) on 16 vCPUs, summing to 85 s.", "r²SCAN+rVV10 single point with density of states (14 atoms, 4×4×4 k-mesh, 8×8×8 k-mesh for the density of states, spin-polarised): 33 s on 16 vCPUs (AMD EPYC).", "r²SCAN+rVV10+SOC single point with density of states (14 atoms, 4×4×4 k-mesh, 8×8×8 k-mesh for the density of states): 59 s on 16 vCPUs (AMD EPYC).", "r²SCAN+rVV10+SOC single point with band energies (14 atoms, 4×4×4 k-mesh, bands at 13 k-points): 33 s on 16 vCPUs (AMD EPYC).", "Together these used 93 vCPU-minutes."]}}